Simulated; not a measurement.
{"formula": "Li2PbF6", "space_group": "P-31m", "property": "band gap", "method": {"name": "HSE06, without phonons or spin–orbit coupling, but for the values that name the coupling", "program": "dft"}, "notes": ["The change that spin–orbit coupling makes to the gap is from HSE06 made self-consistent with it."], "caution": "The crystal's structure or ground state is in some doubt; see the notes after the results.", "values": {"band_gap_eV": 5.39, "gap_type": "indirect", "valence_top_at": "M", "conduction_bottom_at": "Γ", "least_direct_gap_eV": 5.46, "least_direct_gap_at": "Γ", "band_gap_with_spin_orbit_eV": 5.39, "least_direct_gap_with_spin_orbit_eV": 5.48}, "structure": {"cell": {"a": 5, "c": 4.667}, "sites": [["Li", "2c", "1/3", "2/3", 0], ["Pb", "1b", 0, 0, 0.5], ["F", "6k", 0.338, 0, 0.2392]], "relaxed_in": "r²SCAN", "starting_structure": "a calculated one, made by putting other elements into a structure from the Materials Project or the Crystallography Open Database and relaxing it with the learned potential PET-OMat"}, "ground_state": {"method": "r²SCAN", "program": "dft", "energy_above_hull_meV_per_atom": 0, "band_gap_eV": 3.91, "band_gap_with_spin_orbit_eV": 3.93, "magnetic_order": "none"}, "notes_on_the_results": {"notes": ["The remaining notes are on the crystal's structure and ground state.", "Learned potentials relaxed some other structures of this formula and put them higher, and DFT didn't calculate them, so one may still be lower."], "on_the_method": {"known_error": "In our tests on ten ionic halides to which it gave 4 to 6 eV, HSE06 was 1.1 to 2.6 eV narrower than the measured band gap."}}, "run_times": {"this_property": ["HSE06 single point with band energies (9 atoms, 4×4×4 k-mesh, bands at 1 k-point): 9 s on 16 vCPUs (Intel Xeon).", "HSE06 single point (9 atoms, 4×4×4 k-mesh): 3 s on 16 vCPUs (AMD EPYC).", "HSE06+SOC single point (9 atoms, 4×4×4 k-mesh): 23 s on 16 vCPUs (Intel Xeon).", "Together these used 9.3 vCPU-minutes."]}}